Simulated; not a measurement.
{"formula": "Ba2DyPaS6", "space_group": "P2_1/c", "property": "relaxed structure and formation energy", "method": {"name": "r²SCAN+rVV10", "program": "Our DFT code, and our DFT code for spin–orbit coupling", "known_error": "On compounds of Pa to Cm in our tests, with or without rVV10, it missed over 50 measured formation enthalpies by 0.07 to 0.08 eV per atom and 147 volumes by 2.2% on average. Its competing phases and elements may have used any of our builds. Put on one zero, their energies agreed within 0.13 meV per atom in nine of ten, but about one magnetic run in fifty ended in another state."}, "notes": ["A learned potential took the relaxation's first steps, and DFT finished it. No distortion of lower symmetry was looked for, except any that an order of spins or orbitals brings, so the crystal may be unstable against one.", "The values with spin–orbit coupling rest on a further run, with no atom moved. All the others leave it out. With Pa to Cm we haven't tested the coupling's effect on the formation energy against measurement, and it can differ much between functionals and between programs.", "The hull is built from a list of measured and predicted phases of these elements, in the same method. Most of those were relaxed by a learned potential and then loosely by DFT, which in a few left the potential's cell as it was.", "A label such as S1 counts that element's sites, in the structure's order.", "Our list of phases has no other structure of this formula, so none was compared.", "Few compounds of Pa have been made, so a missing competing phase is likelier than usual.", "Dy is calculated as trivalent, with its 4f electrons held in the core, so their moment and levels are left out. Its PAW file is pslibrary's, regenerated with an added f projector that was set by agreement with VASP.", "Protactinium has no stable isotope, so this crystal is radioactive.", "The gap in r²SCAN+rVV10 is usually too narrow, but the 4f levels that are left out, above all Pr's and Tb's, can really lie inside a wide gap, and make the real one narrower still.", "With spin–orbit coupling a gap in r²SCAN+rVV10 is usually too narrow, so it needn't be nearer the real one than the gap without."], "values": {"formation_energy_eV_per_atom": -2.317, "energy_above_hull_meV_per_atom": 0, "band_gap_eV": 2.26, "gap_is_direct": false, "least_direct_gap_eV": 2.28, "density_g_per_cm3": 5.2, "volume_Å3_per_atom": 27.49, "magnetic_order_without_4f_moments": "none", "formation_energy_with_spin_orbit_eV_per_atom": -2.324, "band_gap_with_spin_orbit_eV": 2.08, "least_direct_gap_with_spin_orbit_eV": 2.11, "dimensions_of_bonding": 3, "is_polar": false, "nearest_neighbours_Å": {"Pa–S": 2.62, "Dy–S": 2.69, "Ba–S": 3.15}, "neighbours": {"Ba": "8 S at 3.15 to 3.58 Å [1 more S at 4.13 Å]", "Dy": "6 S (2 at 2.69, 2 at 2.70 and 2 at 2.71 Å) [DyS₆ octahedron]", "Pa": "6 S (2 at 2.62, 2 at 2.63 and 2 at 2.64 Å) [PaS₆ octahedron]", "S1": "1 Pa at 2.63 Å, 1 Dy at 2.71 Å and 3 Ba (1 at 3.17, 1 at 3.42 and 1 at 3.56 Å)", "S2": "1 Pa at 2.64 Å, 1 Dy at 2.70 Å and 3 Ba (1 at 3.18, 1 at 3.42 and 1 at 3.58 Å)", "S3": "1 Pa at 2.62 Å, 1 Dy at 2.69 Å and 2 Ba at 3.15 and 3.20 Å"}, "lowest_mixture_of_other_formulas": [{"formula": "Ba5Pa3S12", "space_group": "P-62m", "share_of_atoms": 0.533, "formation_energy_eV_per_atom": -2.245, "structure_is_by_analogy": true}, {"formula": "BaDy2S4", "space_group": "Pnma", "share_of_atoms": 0.35, "formation_energy_eV_per_atom": -2.508, "structure_is_from": "the Materials Project"}, {"formula": "BaPa2S6", "space_group": "C2/c", "share_of_atoms": 0.09, "formation_energy_eV_per_atom": -1.963, "structure_is_by_analogy": true}, {"formula": "BaS3", "space_group": "P-42_1m", "share_of_atoms": 0.027, "formation_energy_eV_per_atom": -1.321, "structure_is_from": "the Materials Project"}], "energy_above_that_mixture_meV_per_atom": -30}, "structure": {"cell": {"a": 7.173, "b": 7.435, "c": 12.552, "beta": 124.77}, "sites": [["Ba", "4e", 0.2331, 0.0616, 0.7495], ["Dy", "2a", 0, 0, 0], ["Pa", "2d", 0.5, 0, 0.5], ["S", "4e", 0.1599, 0.1988, 0.456], ["S", "4e", 0.2582, 0.7062, 0.4549], ["S", "4e", 0.3387, 0.0188, 0.2533]], "relaxed_in": "r²SCAN+rVV10", "before_relaxation": {"source": "a calculated one from the Alexandria database", "space_group": "P2_1/c", "cell": {"a": 7.238, "b": 7.503, "c": 12.653, "beta": 124.82}, "sites": [["Ba", "4e", 0.2324, 0.061, 0.7494], ["Dy", "2a", 0, 0, 0], ["Pa", "2d", 0.5, 0, 0.5], ["S", "4e", 0.1634, 0.2009, 0.4559], ["S", "4e", 0.2552, 0.7093, 0.4544], ["S", "4e", 0.3387, 0.0202, 0.2538]]}}, "notes_on_the_results": {"notes": ["Through its 8 S, Ba shares faces with 1 Dy and 1 Pa, edges with 4 Ba, 2 Dy and 2 Pa, and corners with 6 Ba, 1 Dy and 1 Pa. Through its 6 S, Dy shares faces with 2 Ba, edges with 4 Ba, and corners with 2 Ba and 6 Pa. Through its 6 S, Pa shares faces with 2 Ba, edges with 4 Ba, and corners with 2 Ba and 6 Dy.", "The formation energy is relative to bcc Ba, hcp Dy (with weak ferromagnetic 5d moments in r²SCAN+rVV10; another order or stacking of that metal may lie slightly lower), tetragonal Pa and orthorhombic S₈.", "Formation energies here have false steps from one lanthanide to the next. The energy above the hull mostly cancels these steps. These calculations overstate the lanthanides' contraction. In our r²SCAN tests against measured cells, insulators' volumes were typically 2% too large with Pr or Nd and 1 to 2% too small with Dy to Tm, against 0.5% too large with Y, La or Lu.", "No moments survive from a start with parallel spins.", "The band gap is indirect, from a point near k = (0.45, 0.38, −0.67) to the zone-boundary point k = (0.5, 0, 0). The least direct gap lies at a point near k = (0.42, 0, −0.71). Here k is in the reciprocal axes of the conventional cell.", "The earlier builds can't add it with PAW files that hold 4f electrons in the core. The two runs' gaps are 2.09 eV with the coupling and 2.27 eV without it, and the gap that is given adds that change to the ground state's own."]}, "run_times": {"relaxation_and_ground_state": ["The learned potential PET-OMat, first guess at the structure, which DFT may not use (20 atoms): 13 s on 4 vCPUs (Intel Xeon).", "Our DFT code, r²SCAN+rVV10 single point, 2 runs (20 atoms): 14 s (72 k-points) and 23 s (24 k-points, spin-polarised) on 16 vCPUs (Intel Xeon).", "Our DFT code, r²SCAN+rVV10 relaxation (20 atoms, 24 k-points, 5 steps): 7 s on 16 vCPUs (AMD EPYC).", "Our DFT code, r²SCAN+rVV10 single point with band energies, 3 runs (20 atoms, 24 k-points): from 16 s (bands at 55 k-points) to 36 s (bands at 79 k-points) on 16 vCPUs (Intel Xeon), summing to 70 s.", "Our DFT code, r²SCAN+rVV10 single point with band energies (20 atoms, 12 k-points, bands at 16 k-points): 69 s on 4 vCPUs (Intel Xeon).", "Our DFT code, r²SCAN+rVV10+SOC single point with band energies (20 atoms, 12 k-points, bands at 16 k-points, with a search for the band edges over many further k-points): 3.1 min on 4 vCPUs (Intel Xeon).", "Together these used 48 vCPU-minutes."]}}